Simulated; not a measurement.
{"formula": "SrMnBr4", "space_group": "Cccm", "property": "magnetocrystalline anisotropy and orbital moments", "method": {"name": "r²SCAN with spin–orbit coupling, in the projected form, by second variation", "program": "dft", "known_error": "On insulators with first-row d³ or high-spin d⁵ ions in our tests, it missed the measured anisotropy by up to 0.35 meV per magnetic atom. On eight of those in the DFT code, second variation missed by up to 0.13 meV, which was half of that crystal's measured value, and gave the wrong sign for one with a tiny anisotropy. r²SCAN has no unique form for spins that can tilt. On 60 random magnets with small cells, in the DFT code but with older PAW data and coarser k-meshes, the spin–orbit part in its multicollinear form, which we trust less, differed from the projected form's by a median of 21%, and had the other sign for 6. In the projected form, second variation came within 10% of self-consistent runs for 56 of the 58 of those that had both."}, "notes": ["These values belong to the calculated collinear order, which may well not be the real one, and another order would have others.", "The anisotropy is for 0 K, and includes the dipolar energy. We haven't tested the orbital moments against measurements.", "An element's sites are numbered as they come in the structure.", "The remaining notes are on the crystal's structure and ground state.", "In our tests on five chlorides and bromides, the gap in r²SCAN with a U was up to 1.5 eV too narrow.", "r²SCAN+U+rVV10 can choose the wrong magnetic order, or give one to a crystal that really has none."], "caution": "Some of these results are doubtful; see the notes after them.", "values": {"anisotropy_constant_MJ_per_m3": 0.014, "anisotropy_energy_meV_per_magnetic_atom": 0.018, "easy_axis": "c", "hard_axis": "b", "direction_is_clear_of_the_known_error": false, "orbital_moments_μB": {"spins along c": {"Mn": 0.012}, "spins along a": {"Mn": 0.014}}}, "structure": {"cell": {"a": 8.916, "b": 11.74, "c": 7.951}, "sites": [["Sr", "4e", 0.25, 0.25, 0], ["Mn", "4a", 0, 0, 0.25], ["Br", "8h", 0, 0.23, 0.25], ["Br", "8l", 0.2109, -0.0064, 0]], "relaxed_in": "r²SCAN+U+rVV10 (U = 1.7 eV on Mn)", "starting_structure": "a calculated one from the Alexandria database"}, "ground_state": {"method": "r²SCAN+U+rVV10", "program": "dft", "energy_above_hull_meV_per_atom": 71, "magnetic_order": "antiferromagnetic", "kind_of_order_is_decided_in_this_method": false}, "notes_on_the_results": {"notes": ["In the calculated order, spins are parallel out to 3.98 Å, and opposed in all of the Mn–Mn pairs at 7.37 Å and in none at 7.95 Å. The real crystal's pattern can be another.", "Spin–orbit coupling is added to the collinear state by second variation. In r²SCAN the spin moments within atomic spheres are Mn ±4.53, Br2 ±0.05 μB. This calculation leaves out the U, so its moments and gap differ from the ground state's. Without spin–orbit coupling, and on a rough k-mesh, the gap is about 3.1 eV.", "The easiest direction comes out as c. Spins along a cost 0.0185 meV per magnetic atom more, and along b, the hardest, 0.1375. The barrier between the first two is K = 0.0142 MJ/m³. K is less than semilocal functionals usually miss by in an insulator, so which direction is easier isn't settled.", "In meV per magnetic atom, the energy along a less that along c is made of −0.044 from spin–orbit coupling in second variation and +0.062 from the dipolar fields between the atoms (without a sample's shape). Half the change in each element's spin–orbit energy is Sr +0.000, Mn −0.027, Br −0.017. That splits what two elements cause together equally between them, and would add up to the first part if second order were exact.", "Orbital moments are means over a site's atoms, projected on orthogonalised (Löwdin) atomic orbitals, in second variation, and positive where parallel to the atom's spin.", "The dipolar part is summed over the spin density of the run without spin–orbit coupling. It leaves out each atom's field on itself, taking an atom to be all the points that lie nearest to it. With touching spheres as the atoms, it would be +0.061 meV per magnetic atom, in place of +0.062.", "In its projected form, r²SCAN sees the spin density only along the direction that is being tested, so a tilt of the spins away from that direction has no exchange field.", "The finest k-mesh has 144 points, with a smearing of 0.05 eV. The directions are compared by their free energies at that smearing. The PAW data and the cutoff, of 528 eV, are the defaults of the DFT code.", "The remaining notes are on the crystal's structure and ground state.", "The magnetic order is undecided, since the lowest states are too close to rank with confidence.", "The gap depends on the order: in r²SCAN+U+rVV10 and on the same k-points, another state, with a net moment of 5.0 μB per formula unit, has a gap that is 0.08 eV narrower."]}, "run_times": {"this_property": ["r²SCAN single point (24 atoms, 18 k-points, spin-polarised): 17 s on 8 vCPUs (Intel Xeon).", "NumPy and SciPy, dipolar sum over the spin density: 13 s on 8 vCPUs (Intel Xeon).", "r²SCAN single point with force-theorem magnetic anisotropy, continued from the converged state, 2 runs (24 atoms, 18 k-points, spin-polarised): 82 s and 2.9 min (144-point k-mesh for the non-self-consistent bands) on 8 vCPUs (Intel Xeon).", "Together these used 38 vCPU-minutes."]}}